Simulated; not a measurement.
{"formula": "KTl2BiCl6", "space_group": "R3", "property": "effective masses", "method": {"name": "r²SCAN+rVV10 without spin–orbit coupling or phonons, as the bare bands' conductivity masses, averaged over each edge's carriers at 300 K", "program": "The DFT code and BoltzTraP2 26.3.1"}, "notes": ["A carrier's mass is the harmonic mean over directions.", "The distance to the next band is the least at one k-point, among the states within 0.1 eV of the edge.", "Spin–orbit coupling on its heavy atoms can change the masses markedly.", "Coordinates of k are in the reciprocal axes of the conventional cell.", "The remaining notes are on the crystal's structure and ground state.", "Without spin–orbit coupling, the gap in r²SCAN+rVV10 of a compound of Pb, Bi or Po can be far wider than the real one, as it is in PbTe and Bi₂Te₃.", "With spin–orbit coupling a gap in r²SCAN+rVV10 is usually too narrow, so it needn't be nearer the real one than the gap without."], "caution": "Some of these results are doubtful; see the notes after them.", "structure": {"cell": {"a": 7.889, "c": 17.898}, "sites": [["K", "3a", 0, 0, 0], ["Tl", "3a", 0, 0, 0.231], ["Tl", "3a", 0, 0, 0.743], ["Bi", "3a", 0, 0, 0.5118], ["Cl", "9b", 0.027, 0.7484, 0.6067], ["Cl", "9b", 0.0701, 0.3384, 0.1034]], "relaxed_in": "r²SCAN+rVV10", "starting_structure": "a calculated one from the Alexandria database"}, "values": {"electron_mass_mₑ": 1.3, "electron_masses_by_direction_mₑ": {"in the ab plane": 1.6, "along c": 1.0}, "electron_density_of_states_mass_mₑ": 1.3, "effective_density_of_conduction_states_at_300_K_per_cm3": 3.5e+19, "conduction_bottom_at": "zone-boundary point k = (0, 0, 1.5)", "distance_to_the_next_conduction_band_eV": 0.73, "hole_mass_mₑ": 4.3, "hole_masses_by_direction_mₑ": {"in the ab plane": 3.3, "along c": 12}, "hole_density_of_states_mass_mₑ": 5.1, "effective_density_of_valence_states_at_300_K_per_cm3": 2.9e+20, "valence_top_at": "zone-boundary point k = (0, 0, 1.5)", "distance_to_the_next_valence_band_eV": 0.17}, "ground_state": {"method": "r²SCAN+rVV10", "program": "dft", "energy_above_hull_meV_per_atom": 50, "magnetic_order": "none"}, "notes_on_the_results": {"notes": ["The remaining notes are on the crystal's structure and ground state.", "The crystal's relaxation moved far from the starting structure."], "on_the_method": {"known_error": "We have no test on bands as narrow as its holes', whose masses depend strongly on the functional, and whose real carriers often hop as small polarons."}}, "run_times": {"this_property": ["r²SCAN+rVV10 single point with band energies (10 atoms, 3×3×3 k-mesh, bands at 30 k-points): 9 s on 4 vCPUs (AMD EPYC).", "r²SCAN+rVV10 single point with band energies, 4 runs (10 atoms, 3×3×3 k-mesh): from 9 s (bands at 209 k-points) to 24 s (bands at 67 k-points) on 16 vCPUs, summing to 58 s.", "BoltzTraP2, band interpolation and Boltzmann transport (10 atoms, 5 bands, 278 irreducible k-points): 5 s on 4 vCPUs (AMD EPYC).", "Together these used 16 vCPU-minutes."]}}